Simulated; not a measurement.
{"material": "amorphous Ta₂Zr₂O₉ on GaN", "family": "amorphous insulators on GaN and silicon carbide", "design": {"channel": "GaN", "host": "Zr", "guest": "Ta", "share": 0.5, "nitrogen": 0}, "what": "one periodic stack of amorphous Ta₂Zr₂O₉ and GaN(0001), with two interfaces", "formula": "Ga120Ta16Zr16H18N120O81", "method": "Quenched from the melt with the learned potential PET-MAD, and partly relaxed in r²SCAN with the channel's inner planes held. The barriers use this stack's line-up, HSE06 edges for the channel, and dielectric-dependent PBE0 edges for the vibrating glass. The channel is two mirrored halves, whose backs are capped with hydrogen and face each other across a gap.", "check_against_measurements": {"summary": "Barriers for holes were compared with 18 photoemission values from three groups, mostly of simple oxides on GaN. A change of insulator within one group's values was 0.63 eV off, against 1.03 eV for predicting no change, but among the metal oxides alone it was hardly better than predicting no change. Barriers for electrons failed the same check (1.6 eV off, no better than no change), and oxynitrides, the interface's own dipole and the other properties are unchecked.", "properties": {"barrier for holes": {"bar": "missed, with an error in a change of 0.63 eV, where 0.5 was allowed and predicting no change gives 1.03", "least_change_taken_as_resolved": "0.65 eV"}}, "failed": {"barrier for electrons": "an error in a change of 1.63 eV, against a bar of 0.50 and 1.60 for predicting no change"}}, "known_limit": "Against 12 measured cases on GaN and SiC, ten of this method's conduction edges were within about 0.8 eV, as often high as low. MgO's was about 3 eV too low, and that of an oxide of Al and Ti 1.5 eV too high. So a change in the barrier for electrons between insulators was no better than predicting none.", "caveats": ["By our own rule, a cell is partly crystallised if its cations' strongest Bragg peak is over half a perfect crystal's. Glassy ones have 0.15 to 0.4 of it, and some lie between.", "The hybrid's gaps of these glasses can miss those of real films by about 2 eV either way. Silica's is 9.9 eV against a measured 8.9 (Afanas'ev and Stesmans, 2000), and MgO's barriers on GaN are 2.3 eV for holes and 0.1 for electrons, against a measured 1.2 and 2.8 (Supardan and colleagues, 2019)."], "against_photoemission": "This very pair wasn't compared. In the check's Ta₂O₅ on GaN, the insulator's conduction edge over the channel's valence edge is 0.78 eV above one group's measured value, and the barrier for holes is 0.44 eV above one group's measured value. In the check's ZrO₂ on GaN, the insulator's conduction edge over the channel's valence edge is 0.32 eV below one group's measured value, and the barrier for holes is 0.75 eV above one group's measured value. This design may miss by another amount.", "quench_ps": 13.8, "partly_crystallised": false, "strongest_bragg_peak_of_the_cations": 0.339, "barriers_ev": {"electrons": 0.995, "holes": 1.406}, "r2scan_gap_at_one_k_point_ev": 2.136, "largest_force_left_ev_angstrom": 0.094, "structure_from_learned_potential": {"lattice_angstrom": [[9.567, 5.524, 0.0], [-9.567, 5.524, 0.0], [0.0, 0.0, 46.714]], "sites_fractional": [["Ga", 0.9939, 0.4953, 0.5996], ["Ga", 0.1626, 0.8304, 0.6017], ["Ga", 0.9953, 0.9964, 0.6008], ["Ga", 0.1608, 0.328, 0.6001], ["Ga", 0.3289, 0.6604, 0.6003], ["Ga", 0.3268, 0.1651, 0.6019], ["Ga", 0.5026, 0.5009, 0.6007], ["Ga", 0.6645, 0.8314, 0.6016], ["Ga", 0.4952, 0.9955, 0.6012], ["Ga", 0.6578, 0.3269, 0.6024], ["Ga", 0.8322, 0.6632, 0.5988], ["Ga", 0.83, 0.1641, 0.6], ["N", 0.1628, 0.6635, 0.587], ["N", 0.3279, 0.9987, 0.5879], ["N", 0.1622, 0.1633, 0.5865], ["N", 0.3322, 0.4955, 0.5875], ["N", 0.4966, 0.8281, 0.5873], ["N", 0.4952, 0.3302, 0.5875], ["N", 0.6666, 0.6664, 0.5864], ["N", 0.8293, 0.997, 0.587], ["N", 0.6597, 0.1626, 0.5871], ["N", 0.8252, 0.4924, 0.5867], ["N", 0.9988, 0.8312, 0.5868], ["N", 0.9973, 0.3318, 0.5861], ["Ga", 0.1663, 0.6666, 0.5452], ["Ga", 0.3325, 0.0001, 0.5458], ["Ga", 0.1665, 0.1662, 0.5452], ["Ga", 0.3335, 0.4993, 0.5454], ["Ga", 0.5, 0.8329, 0.5455], ["Ga", 0.4995, 0.3327, 0.5456], ["Ga", 0.6665, 0.6669, 0.545], ["Ga", 0.8328, 0.9994, 0.5453], ["Ga", 0.6654, 0.1664, 0.5455], ["Ga", 0.8316, 0.4983, 0.545], ["Ga", 0.0005, 0.8336, 0.5451], ["Ga", 0.9998, 0.3332, 0.5448], ["N", 0.0, 0.5, 0.5313], ["N", 0.1667, 0.8333, 0.5313], ["N", 0.0, 0.0, 0.5313], ["N", 0.1667, 0.3333, 0.5313], ["N", 0.3333, 0.6667, 0.5313], ["N", 0.3333, 0.1667, 0.5313], ["N", 0.5, 0.5, 0.5313], ["N", 0.6667, 0.8333, 0.5313], ["N", 0.5, 0.0, 0.5313], ["N", 0.6667, 0.3333, 0.5313], ["N", 0.8333, 0.6667, 0.5313], ["N", 0.8333, 0.1667, 0.5313], ["Ga", 0.0, 0.5, 0.4894], ["Ga", 0.1667, 0.8333, 0.4894], ["Ga", 0.0, 0.0, 0.4894], ["Ga", 0.1667, 0.3333, 0.4894], ["Ga", 0.3333, 0.6667, 0.4894], ["Ga", 0.3333, 0.1667, 0.4894], ["Ga", 0.5, 0.5, 0.4894], ["Ga", 0.6667, 0.8333, 0.4894], ["Ga", 0.5, 0.0, 0.4894], ["Ga", 0.6667, 0.3333, 0.4894], ["Ga", 0.8333, 0.6667, 0.4894], ["Ga", 0.8333, 0.1667, 0.4894], ["N", 0.1667, 0.6667, 0.4757], ["N", 0.3333, 1.0, 0.4757], ["N", 0.1667, 0.1667, 0.4757], ["N", 0.3333, 0.5, 0.4757], ["N", 0.5, 0.8333, 0.4757], ["N", 0.5, 0.3333, 0.4757], ["N", 0.6667, 0.6667, 0.4757], ["N", 0.8333, 1.0, 0.4757], ["N", 0.6667, 0.1667, 0.4757], ["N", 0.8333, 0.5, 0.4757], ["N", 0.0, 0.8333, 0.4757], ["N", 1.0, 0.3333, 0.4757], ["Ga", 0.1667, 0.6667, 0.4338], ["Ga", 0.3333, 1.0, 0.4338], ["Ga", 0.1667, 0.1667, 0.4338], ["Ga", 0.3333, 0.5, 0.4338], ["Ga", 0.5, 0.8333, 0.4338], ["Ga", 0.5, 0.3333, 0.4338], ["Ga", 0.6667, 0.6667, 0.4338], ["Ga", 0.8333, 1.0, 0.4338], ["Ga", 0.6667, 0.1667, 0.4338], ["Ga", 0.8333, 0.5, 0.4338], ["Ga", 0.0, 0.8333, 0.4338], ["Ga", 1.0, 0.3333, 0.4338], ["N", 0.0, 0.5, 0.4201], ["N", 0.1667, 0.8333, 0.4201], ["N", 0.0, 0.0, 0.4201], ["N", 0.1667, 0.3333, 0.4201], ["N", 0.3333, 0.6667, 0.4201], ["N", 0.3333, 0.1667, 0.4201], ["N", 0.5, 0.5, 0.4201], ["N", 0.6667, 0.8333, 0.4201], ["N", 0.5, 0.0, 0.4201], ["N", 0.6667, 0.3333, 0.4201], ["N", 0.8333, 0.6667, 0.4201], ["N", 0.8333, 0.1667, 0.4201], ["Ga", 0.0, 0.5, 0.3782], ["Ga", 0.1667, 0.8333, 0.3782], ["Ga", 0.0, 0.0, 0.3782], ["Ga", 0.1667, 0.3333, 0.3782], ["Ga", 0.3333, 0.6667, 0.3782], ["Ga", 0.3333, 0.1667, 0.3782], ["Ga", 0.5, 0.5, 0.3782], ["Ga", 0.6667, 0.8333, 0.3782], ["Ga", 0.5, 0.0, 0.3782], ["Ga", 0.6667, 0.3333, 0.3782], ["Ga", 0.8333, 0.6667, 0.3782], ["Ga", 0.8333, 0.1667, 0.3782], ["N", 0.1667, 0.6667, 0.3645], ["N", 0.3333, 1.0, 0.3645], ["N", 0.1667, 0.1667, 0.3645], ["N", 0.3333, 0.5, 0.3645], ["N", 0.5, 0.8333, 0.3645], ["N", 0.5, 0.3333, 0.3645], ["N", 0.6667, 0.6667, 0.3645], ["N", 0.8333, 1.0, 0.3645], ["N", 0.6667, 0.1667, 0.3645], ["N", 0.8333, 0.5, 0.3645], ["N", 0.0, 0.8333, 0.3645], ["N", 1.0, 0.3333, 0.3645], ["H", 0.3333, 1.0, 0.3427], ["H", 0.1667, 0.1667, 0.3427], ["H", 0.3333, 0.5, 0.3427], ["H", 0.5, 0.8333, 0.3427], ["H", 0.6667, 0.6667, 0.3427], ["H", 0.6667, 0.1667, 0.3427], ["H", 0.8333, 0.5, 0.3427], ["H", 0.0, 0.8333, 0.3427], ["H", 1.0, 0.3333, 0.3427], ["Ga", 0.9985, 0.5031, 0.0001], ["Ga", 0.1682, 0.8309, 0.0004], ["Ga", 0.0087, 0.9976, 0.9991], ["Ga", 0.1704, 0.3369, 0.9995], ["Ga", 0.3315, 0.6649, 0.0014], ["Ga", 0.3258, 0.1628, 0.0046], ["Ga", 0.4997, 0.5072, 0.0007], ["Ga", 0.6786, 0.8373, 0.9994], ["Ga", 0.5065, 0.0054, 0.9997], ["Ga", 0.6683, 0.3334, 0.999], ["Ga", 0.8242, 0.6599, 0.0008], ["Ga", 0.8367, 0.1682, 0.9998], ["N", 0.1666, 0.6666, 0.0149], ["N", 0.3363, 0.001, 0.0137], ["N", 0.1654, 0.1699, 0.015], ["N", 0.3331, 0.5015, 0.0151], ["N", 0.5055, 0.8359, 0.0117], ["N", 0.4979, 0.3337, 0.0112], ["N", 0.6648, 0.6679, 0.0157], ["N", 0.8439, 0.005, 0.0131], ["N", 0.6692, 0.1688, 0.014], ["N", 0.8284, 0.4961, 0.0148], ["N", 0.9968, 0.8253, 0.0133], ["N", 0.0022, 0.336, 0.0126], ["Ga", 0.1663, 0.6662, 0.056], ["Ga", 0.3339, 0.9991, 0.056], ["Ga", 0.1652, 0.1672, 0.0563], ["Ga", 0.3331, 0.5, 0.0561], ["Ga", 0.5013, 0.8335, 0.0548], ["Ga", 0.5014, 0.3348, 0.0553], ["Ga", 0.6667, 0.6672, 0.0563], ["Ga", 0.835, 0.0008, 0.0551], ["Ga", 0.6674, 0.1673, 0.0555], ["Ga", 0.8329, 0.4996, 0.0558], ["Ga", 0.999, 0.8318, 0.0552], ["Ga", 0.0005, 0.334, 0.0549], ["N", 0.0, 0.5, 0.0693], ["N", 0.1667, 0.8333, 0.0693], ["N", 0.0, 0.0, 0.0693], ["N", 0.1667, 0.3333, 0.0693], ["N", 0.3333, 0.6667, 0.0693], ["N", 0.3333, 0.1667, 0.0693], ["N", 0.5, 0.5, 0.0693], ["N", 0.6667, 0.8333, 0.0693], ["N", 0.5, 0.0, 0.0693], ["N", 0.6667, 0.3333, 0.0693], ["N", 0.8333, 0.6667, 0.0693], ["N", 0.8333, 0.1667, 0.0693], ["Ga", 0.0, 0.5, 0.1112], ["Ga", 0.1667, 0.8333, 0.1112], ["Ga", 0.0, 0.0, 0.1112], ["Ga", 0.1667, 0.3333, 0.1112], ["Ga", 0.3333, 0.6667, 0.1112], ["Ga", 0.3333, 0.1667, 0.1112], ["Ga", 0.5, 0.5, 0.1112], ["Ga", 0.6667, 0.8333, 0.1112], ["Ga", 0.5, 0.0, 0.1112], ["Ga", 0.6667, 0.3333, 0.1112], ["Ga", 0.8333, 0.6667, 0.1112], ["Ga", 0.8333, 0.1667, 0.1112], ["N", 0.1667, 0.6667, 0.1249], ["N", 0.3333, 1.0, 0.1249], ["N", 0.1667, 0.1667, 0.1249], ["N", 0.3333, 0.5, 0.1249], ["N", 0.5, 0.8333, 0.1249], ["N", 0.5, 0.3333, 0.1249], ["N", 0.6667, 0.6667, 0.1249], ["N", 0.8333, 1.0, 0.1249], ["N", 0.6667, 0.1667, 0.1249], ["N", 0.8333, 0.5, 0.1249], ["N", 0.0, 0.8333, 0.1249], ["N", 1.0, 0.3333, 0.1249], ["Ga", 0.1667, 0.6667, 0.1668], ["Ga", 0.3333, 1.0, 0.1668], ["Ga", 0.1667, 0.1667, 0.1668], ["Ga", 0.3333, 0.5, 0.1668], ["Ga", 0.5, 0.8333, 0.1668], ["Ga", 0.5, 0.3333, 0.1668], ["Ga", 0.6667, 0.6667, 0.1668], ["Ga", 0.8333, 1.0, 0.1668], ["Ga", 0.6667, 0.1667, 0.1668], ["Ga", 0.8333, 0.5, 0.1668], ["Ga", 0.0, 0.8333, 0.1668], ["Ga", 1.0, 0.3333, 0.1668], ["N", 0.0, 0.5, 0.1805], ["N", 0.1667, 0.8333, 0.1805], ["N", 0.0, 0.0, 0.1805], ["N", 0.1667, 0.3333, 0.1805], ["N", 0.3333, 0.6667, 0.1805], ["N", 0.3333, 0.1667, 0.1805], ["N", 0.5, 0.5, 0.1805], ["N", 0.6667, 0.8333, 0.1805], ["N", 0.5, 0.0, 0.1805], ["N", 0.6667, 0.3333, 0.1805], ["N", 0.8333, 0.6667, 0.1805], ["N", 0.8333, 0.1667, 0.1805], ["Ga", 0.0, 0.5, 0.2224], ["Ga", 0.1667, 0.8333, 0.2224], ["Ga", 0.0, 0.0, 0.2224], ["Ga", 0.1667, 0.3333, 0.2224], ["Ga", 0.3333, 0.6667, 0.2224], ["Ga", 0.3333, 0.1667, 0.2224], ["Ga", 0.5, 0.5, 0.2224], ["Ga", 0.6667, 0.8333, 0.2224], ["Ga", 0.5, 0.0, 0.2224], ["Ga", 0.6667, 0.3333, 0.2224], ["Ga", 0.8333, 0.6667, 0.2224], ["Ga", 0.8333, 0.1667, 0.2224], ["N", 0.1667, 0.6667, 0.2361], ["N", 0.3333, 1.0, 0.2361], ["N", 0.1667, 0.1667, 0.2361], ["N", 0.3333, 0.5, 0.2361], ["N", 0.5, 0.8333, 0.2361], ["N", 0.5, 0.3333, 0.2361], ["N", 0.6667, 0.6667, 0.2361], ["N", 0.8333, 1.0, 0.2361], ["N", 0.6667, 0.1667, 0.2361], ["N", 0.8333, 0.5, 0.2361], ["N", 0.0, 0.8333, 0.2361], ["N", 1.0, 0.3333, 0.2361], ["H", 0.3333, 1.0, 0.2579], ["H", 0.1667, 0.1667, 0.2579], ["H", 0.3333, 0.5, 0.2579], ["H", 0.5, 0.8333, 0.2579], ["H", 0.6667, 0.6667, 0.2579], ["H", 0.6667, 0.1667, 0.2579], ["H", 0.8333, 0.5, 0.2579], ["H", 0.0, 0.8333, 0.2579], ["H", 1.0, 0.3333, 0.2579], ["Ta", 0.3419, 0.0529, 0.7135], ["O", 0.0072, 0.0048, 0.6395], ["O", 0.967, 0.4024, 0.7393], ["O", 0.1526, 0.7992, 0.6417], ["O", 0.5368, 0.7937, 0.9337], ["Ta", 0.3356, 0.3723, 0.7817], ["Zr", 0.3858, 0.8371, 0.9372], ["O", 0.6691, 0.3147, 0.9583], ["O", 0.1504, 0.9835, 0.8156], ["O", 0.1978, 0.6699, 0.7574], ["O", 0.7281, 0.8071, 0.8961], ["O", 0.3073, 0.0245, 0.7531], ["Zr", 0.9573, 0.2995, 0.8901], ["O", 0.5534, 0.7776, 0.7997], ["O", 0.7579, 0.4226, 0.8184], ["O", 0.9103, 0.7505, 0.6896], ["Zr", 0.1243, 0.1418, 0.6673], ["O", 0.3075, 0.5327, 0.7896], ["O", 0.1591, 0.5877, 0.8435], ["O", 0.3705, 0.8737, 0.7948], ["O", 0.5428, 0.4027, 0.8621], ["O", 0.4828, 0.2254, 0.701], ["O", 0.9937, 0.6683, 0.7989], ["O", 0.7276, 0.6839, 0.8351], ["O", 0.558, 0.1087, 0.9039], ["Zr", 0.8001, 0.3045, 0.664], ["O", 0.3032, 0.6343, 0.6403], ["O", 0.9963, 0.115, 0.8146], ["O", 0.2087, 0.3519, 0.9615], ["O", 0.6986, 0.7714, 0.7063], ["O", 0.749, 0.1791, 0.7002], ["Ta", 0.1249, 0.9055, 0.9346], ["Zr", 0.5598, 0.3479, 0.823], ["Zr", 0.2071, 0.4695, 0.6701], ["O", 0.1908, 0.033, 0.6937], ["Ta", 0.8912, 0.9804, 0.8913], ["O", 0.3842, 0.6207, 0.6944], ["Zr", 0.9536, 0.7913, 0.8269], ["O", 0.1357, 0.42, 0.907], ["O", 0.9079, 0.3558, 0.8547], ["Ta", 0.9532, 0.5076, 0.8299], ["O", 0.4579, 0.9538, 0.639], ["Ta", 0.1337, 0.1379, 0.842], ["O", 0.2854, 0.9527, 0.9124], ["O", 0.8394, 0.4874, 0.6859], ["Ta", 0.3176, 0.6938, 0.8649], ["O", 0.969, 0.5229, 0.9629], ["O", 0.4651, 0.5537, 0.909], ["Ta", 0.3729, 0.7193, 0.777], ["Ta", 0.9795, 0.635, 0.6663], ["Ta", 0.0083, 0.5539, 0.7629], ["O", 0.1211, 0.0078, 0.9679], ["Ta", 0.6391, 0.6858, 0.9377], ["O", 0.9512, 0.6499, 0.8536], ["Zr", 0.4058, 0.064, 0.8743], ["O", 0.0115, 0.3634, 0.6859], ["O", 0.1718, 0.224, 0.7673], ["O", 0.4133, 0.4599, 0.7454], ["O", 0.9997, 0.1336, 0.7008], ["O", 0.301, 0.6556, 0.962], ["Ta", 0.664, 0.7003, 0.7963], ["O", 0.9623, 0.9324, 0.8578], ["Zr", 0.7055, 0.6887, 0.6631], ["O", 0.4771, 0.7461, 0.7448], ["Zr", 0.3341, 0.0346, 0.7957], ["O", 0.6817, 0.6729, 0.7551], ["Zr", 0.2958, 0.5066, 0.9343], ["O", 0.9953, 0.4429, 0.7949], ["O", 0.2936, 0.3464, 0.6824], ["O", 0.3712, 0.8805, 0.8592], ["O", 0.1384, 0.6456, 0.6843], ["O", 0.0152, 0.9865, 0.9176], ["Zr", 0.9773, 0.0582, 0.7738], ["O", 0.8689, 0.123, 0.7534], ["O", 0.5198, 0.0238, 0.9594], ["O", 0.9007, 0.6253, 0.7438], ["O", 0.7497, 0.8342, 0.9634], ["O", 0.2171, 0.8392, 0.9619], ["O", 0.6358, 0.3141, 0.643], ["O", 0.5403, 0.5142, 0.6402], ["O", 0.2746, 0.2981, 0.8237], ["O", 0.9745, 0.9175, 0.7432], ["O", 0.4949, 0.5567, 0.9628], ["Zr", 0.3222, 0.8072, 0.6628], ["O", 0.6694, 0.8106, 0.6406], ["Ta", 0.5105, 0.616, 0.7197], ["O", 0.8175, 0.0984, 0.9044], ["O", 0.8236, 0.3471, 0.9144], ["Zr", 0.4721, 0.3403, 0.6668], ["O", 0.7041, 0.5822, 0.9115], ["O", 0.8572, 0.8495, 0.7943], ["O", 0.8215, 0.1832, 0.6379], ["O", 0.2551, 0.1088, 0.8685], ["O", 0.3207, 0.1902, 0.6416], ["Ta", 0.8492, 0.7517, 0.728], ["Zr", 0.5962, 0.5931, 0.8745], ["O", 0.9642, 0.4902, 0.6391], ["O", 0.3759, 0.9157, 0.7005], ["O", 0.1434, 0.3186, 0.6395], ["Ta", 0.6887, 0.1795, 0.936], ["O", 0.4247, 0.2499, 0.787], ["O", 0.7588, 0.607, 0.9638], ["O", 0.5785, 0.5224, 0.6941], ["O", 0.5344, 0.5019, 0.801], ["O", 0.4693, 0.1353, 0.8319], ["O", 0.9941, 0.7282, 0.9242], ["Ta", 0.9149, 0.2278, 0.7176], ["O", 0.0355, 0.1772, 0.872], ["Zr", 0.8415, 0.5295, 0.9352], ["O", 0.456, 0.6512, 0.8571], ["O", 0.8466, 0.6645, 0.6386], ["O", 0.2901, 0.6898, 0.9044], ["O", 0.8078, 0.1558, 0.9608]]}, "structure_after_r2scan": {"lattice_angstrom": [[9.567, 5.524, 0.0], [-9.567, 5.524, 0.0], [0.0, 0.0, 46.714]], "sites_fractional": [["Ga", 0.9961, 0.4971, 0.5995], ["Ga", 0.1646, 0.8319, 0.6014], ["Ga", 0.9979, 0.9985, 0.6008], ["Ga", 0.1629, 0.3297, 0.6001], ["Ga", 0.3311, 0.6619, 0.6003], ["Ga", 0.3294, 0.1672, 0.6016], ["Ga", 0.5052, 0.5026, 0.6005], ["Ga", 0.6666, 0.833, 0.601], ["Ga", 0.4968, 0.9968, 0.6007], ["Ga", 0.6606, 0.3283, 0.6021], ["Ga", 0.8343, 0.6647, 0.5987], ["Ga", 0.8316, 0.1658, 0.5999], ["N", 0.165, 0.6649, 0.587], ["N", 0.3296, 0.0002, 0.5878], ["N", 0.1645, 0.1653, 0.5865], ["N", 0.3344, 0.4971, 0.5876], ["N", 0.4982, 0.8292, 0.5872], ["N", 0.498, 0.332, 0.5874], ["N", 0.6689, 0.6679, 0.5862], ["N", 0.8318, 0.9992, 0.587], ["N", 0.6617, 0.164, 0.587], ["N", 0.8275, 0.4941, 0.5867], ["N", 0.0007, 0.833, 0.5867], ["N", 0.9993, 0.3334, 0.5862], ["Ga", 0.1665, 0.6668, 0.5452], ["Ga", 0.3327, 0.0003, 0.5457], ["Ga", 0.1667, 0.1665, 0.5452], ["Ga", 0.3336, 0.4995, 0.5454], ["Ga", 0.5001, 0.8329, 0.5454], ["Ga", 0.4999, 0.333, 0.5456], ["Ga", 0.6669, 0.6671, 0.5449], ["Ga", 0.8332, 0.9998, 0.5453], ["Ga", 0.6657, 0.1666, 0.5454], ["Ga", 0.8319, 0.4985, 0.545], ["Ga", 0.0007, 0.8339, 0.5451], ["Ga", 0.0, 0.3334, 0.5449], ["N", 0.0, 0.5, 0.5313], ["N", 0.1667, 0.8333, 0.5313], ["N", 0.0, 0.0, 0.5313], ["N", 0.1667, 0.3333, 0.5313], ["N", 0.3333, 0.6667, 0.5313], ["N", 0.3333, 0.1667, 0.5313], ["N", 0.5, 0.5, 0.5313], ["N", 0.6667, 0.8333, 0.5313], ["N", 0.5, 0.0, 0.5313], ["N", 0.6667, 0.3333, 0.5313], ["N", 0.8333, 0.6667, 0.5313], ["N", 0.8333, 0.1667, 0.5313], ["Ga", 0.0, 0.5, 0.4894], ["Ga", 0.1667, 0.8333, 0.4894], ["Ga", 0.0, 0.0, 0.4894], ["Ga", 0.1667, 0.3333, 0.4894], ["Ga", 0.3333, 0.6667, 0.4894], ["Ga", 0.3333, 0.1667, 0.4894], ["Ga", 0.5, 0.5, 0.4894], ["Ga", 0.6667, 0.8333, 0.4894], ["Ga", 0.5, 0.0, 0.4894], ["Ga", 0.6667, 0.3333, 0.4894], ["Ga", 0.8333, 0.6667, 0.4894], ["Ga", 0.8333, 0.1667, 0.4894], ["N", 0.1667, 0.6667, 0.4757], ["N", 0.3333, 1.0, 0.4757], ["N", 0.1667, 0.1667, 0.4757], ["N", 0.3333, 0.5, 0.4757], ["N", 0.5, 0.8333, 0.4757], ["N", 0.5, 0.3333, 0.4757], ["N", 0.6667, 0.6667, 0.4757], ["N", 0.8333, 1.0, 0.4757], ["N", 0.6667, 0.1667, 0.4757], ["N", 0.8333, 0.5, 0.4757], ["N", 0.0, 0.8333, 0.4757], ["N", 1.0, 0.3333, 0.4757], ["Ga", 0.1667, 0.6667, 0.4338], ["Ga", 0.3333, 1.0, 0.4338], ["Ga", 0.1667, 0.1667, 0.4338], ["Ga", 0.3333, 0.5, 0.4338], ["Ga", 0.5, 0.8333, 0.4338], ["Ga", 0.5, 0.3333, 0.4338], ["Ga", 0.6667, 0.6667, 0.4338], ["Ga", 0.8333, 1.0, 0.4338], ["Ga", 0.6667, 0.1667, 0.4338], ["Ga", 0.8333, 0.5, 0.4338], ["Ga", 0.0, 0.8333, 0.4338], ["Ga", 1.0, 0.3333, 0.4338], ["N", 0.0, 0.5, 0.4201], ["N", 0.1667, 0.8333, 0.4201], ["N", 0.0, 0.0, 0.4201], ["N", 0.1667, 0.3333, 0.4201], ["N", 0.3333, 0.6667, 0.4201], ["N", 0.3333, 0.1667, 0.4201], ["N", 0.5, 0.5, 0.4201], ["N", 0.6667, 0.8333, 0.4201], ["N", 0.5, 0.0, 0.4201], ["N", 0.6667, 0.3333, 0.4201], ["N", 0.8333, 0.6667, 0.4201], ["N", 0.8333, 0.1667, 0.4201], ["Ga", 0.0, 0.5, 0.3782], ["Ga", 0.1667, 0.8333, 0.3782], ["Ga", 0.0, 0.0, 0.3782], ["Ga", 0.1667, 0.3333, 0.3782], ["Ga", 0.3333, 0.6667, 0.3782], ["Ga", 0.3333, 0.1667, 0.3782], ["Ga", 0.5, 0.5, 0.3782], ["Ga", 0.6667, 0.8333, 0.3782], ["Ga", 0.5, 0.0, 0.3782], ["Ga", 0.6667, 0.3333, 0.3782], ["Ga", 0.8333, 0.6667, 0.3782], ["Ga", 0.8333, 0.1667, 0.3782], ["N", 0.1667, 0.6667, 0.3645], ["N", 0.3333, 1.0, 0.3645], ["N", 0.1667, 0.1667, 0.3645], ["N", 0.3333, 0.5, 0.3645], ["N", 0.5, 0.8333, 0.3645], ["N", 0.5, 0.3333, 0.3645], ["N", 0.6667, 0.6667, 0.3645], ["N", 0.8333, 1.0, 0.3645], ["N", 0.6667, 0.1667, 0.3645], ["N", 0.8333, 0.5, 0.3645], ["N", 0.0, 0.8333, 0.3645], ["N", 1.0, 0.3333, 0.3645], ["H", 0.3333, 1.0, 0.3427], ["H", 0.1667, 0.1667, 0.3427], ["H", 0.3333, 0.5, 0.3427], ["H", 0.5, 0.8333, 0.3427], ["H", 0.6667, 0.6667, 0.3427], ["H", 0.6667, 0.1667, 0.3427], ["H", 0.8333, 0.5, 0.3427], ["H", 0.0, 0.8333, 0.3427], ["H", 1.0, 0.3333, 0.3427], ["Ga", 0.0001, 0.5044, 0.0002], ["Ga", 0.1729, 0.832, 0.0008], ["Ga", 0.0137, 0.0028, 0.9995], ["Ga", 0.1724, 0.3389, 0.9993], ["Ga", 0.3335, 0.6662, 0.0015], ["Ga", 0.3153, 0.1544, 0.0], ["Ga", 0.5001, 0.5054, 0.0005], ["Ga", 0.6807, 0.8379, 0.9992], ["Ga", 0.5079, 0.0077, 0.9998], ["Ga", 0.6672, 0.3342, 0.999], ["Ga", 0.8266, 0.6622, 0.0006], ["Ga", 0.8383, 0.1696, 0.9998], ["N", 0.1684, 0.6668, 0.0151], ["N", 0.3384, 0.0022, 0.0138], ["N", 0.1659, 0.173, 0.0155], ["N", 0.3355, 0.5032, 0.015], ["N", 0.5079, 0.8377, 0.0116], ["N", 0.4934, 0.3288, 0.0102], ["N", 0.6661, 0.6677, 0.0153], ["N", 0.8451, 0.006, 0.013], ["N", 0.6713, 0.171, 0.0139], ["N", 0.8292, 0.4976, 0.0145], ["N", 0.0007, 0.8289, 0.0125], ["N", 0.0037, 0.3377, 0.0126], ["Ga", 0.1664, 0.6663, 0.0561], ["Ga", 0.3345, 0.0006, 0.0557], ["Ga", 0.1664, 0.168, 0.0563], ["Ga", 0.3333, 0.5, 0.056], ["Ga", 0.5016, 0.834, 0.0548], ["Ga", 0.4991, 0.3327, 0.0544], ["Ga", 0.6665, 0.6669, 0.0561], ["Ga", 0.8353, 0.0011, 0.0551], ["Ga", 0.6675, 0.1676, 0.0555], ["Ga", 0.8327, 0.4995, 0.0557], ["Ga", 0.9995, 0.8324, 0.0551], ["Ga", 0.0009, 0.3341, 0.0548], ["N", 0.0, 0.5, 0.0693], ["N", 0.1667, 0.8333, 0.0693], ["N", 0.0, 0.0, 0.0693], ["N", 0.1667, 0.3333, 0.0693], ["N", 0.3333, 0.6667, 0.0693], ["N", 0.3333, 0.1667, 0.0693], ["N", 0.5, 0.5, 0.0693], ["N", 0.6667, 0.8333, 0.0693], ["N", 0.5, 0.0, 0.0693], ["N", 0.6667, 0.3333, 0.0693], ["N", 0.8333, 0.6667, 0.0693], ["N", 0.8333, 0.1667, 0.0693], ["Ga", 0.0, 0.5, 0.1112], ["Ga", 0.1667, 0.8333, 0.1112], ["Ga", 0.0, 0.0, 0.1112], ["Ga", 0.1667, 0.3333, 0.1112], ["Ga", 0.3333, 0.6667, 0.1112], ["Ga", 0.3333, 0.1667, 0.1112], ["Ga", 0.5, 0.5, 0.1112], ["Ga", 0.6667, 0.8333, 0.1112], ["Ga", 0.5, 0.0, 0.1112], ["Ga", 0.6667, 0.3333, 0.1112], ["Ga", 0.8333, 0.6667, 0.1112], ["Ga", 0.8333, 0.1667, 0.1112], ["N", 0.1667, 0.6667, 0.1249], ["N", 0.3333, 1.0, 0.1249], ["N", 0.1667, 0.1667, 0.1249], ["N", 0.3333, 0.5, 0.1249], ["N", 0.5, 0.8333, 0.1249], ["N", 0.5, 0.3333, 0.1249], ["N", 0.6667, 0.6667, 0.1249], ["N", 0.8333, 1.0, 0.1249], ["N", 0.6667, 0.1667, 0.1249], ["N", 0.8333, 0.5, 0.1249], ["N", 0.0, 0.8333, 0.1249], ["N", 1.0, 0.3333, 0.1249], ["Ga", 0.1667, 0.6667, 0.1668], ["Ga", 0.3333, 1.0, 0.1668], ["Ga", 0.1667, 0.1667, 0.1668], ["Ga", 0.3333, 0.5, 0.1668], ["Ga", 0.5, 0.8333, 0.1668], ["Ga", 0.5, 0.3333, 0.1668], ["Ga", 0.6667, 0.6667, 0.1668], ["Ga", 0.8333, 1.0, 0.1668], ["Ga", 0.6667, 0.1667, 0.1668], ["Ga", 0.8333, 0.5, 0.1668], ["Ga", 0.0, 0.8333, 0.1668], ["Ga", 1.0, 0.3333, 0.1668], ["N", 0.0, 0.5, 0.1805], ["N", 0.1667, 0.8333, 0.1805], ["N", 0.0, 0.0, 0.1805], ["N", 0.1667, 0.3333, 0.1805], ["N", 0.3333, 0.6667, 0.1805], ["N", 0.3333, 0.1667, 0.1805], ["N", 0.5, 0.5, 0.1805], ["N", 0.6667, 0.8333, 0.1805], ["N", 0.5, 0.0, 0.1805], ["N", 0.6667, 0.3333, 0.1805], ["N", 0.8333, 0.6667, 0.1805], ["N", 0.8333, 0.1667, 0.1805], ["Ga", 0.0, 0.5, 0.2224], ["Ga", 0.1667, 0.8333, 0.2224], ["Ga", 0.0, 0.0, 0.2224], ["Ga", 0.1667, 0.3333, 0.2224], ["Ga", 0.3333, 0.6667, 0.2224], ["Ga", 0.3333, 0.1667, 0.2224], ["Ga", 0.5, 0.5, 0.2224], ["Ga", 0.6667, 0.8333, 0.2224], ["Ga", 0.5, 0.0, 0.2224], ["Ga", 0.6667, 0.3333, 0.2224], ["Ga", 0.8333, 0.6667, 0.2224], ["Ga", 0.8333, 0.1667, 0.2224], ["N", 0.1667, 0.6667, 0.2361], ["N", 0.3333, 1.0, 0.2361], ["N", 0.1667, 0.1667, 0.2361], ["N", 0.3333, 0.5, 0.2361], ["N", 0.5, 0.8333, 0.2361], ["N", 0.5, 0.3333, 0.2361], ["N", 0.6667, 0.6667, 0.2361], ["N", 0.8333, 1.0, 0.2361], ["N", 0.6667, 0.1667, 0.2361], ["N", 0.8333, 0.5, 0.2361], ["N", 0.0, 0.8333, 0.2361], ["N", 1.0, 0.3333, 0.2361], ["H", 0.3333, 1.0, 0.2579], ["H", 0.1667, 0.1667, 0.2579], ["H", 0.3333, 0.5, 0.2579], ["H", 0.5, 0.8333, 0.2579], ["H", 0.6667, 0.6667, 0.2579], ["H", 0.6667, 0.1667, 0.2579], ["H", 0.8333, 0.5, 0.2579], ["H", 0.0, 0.8333, 0.2579], ["H", 1.0, 0.3333, 0.2579], ["Ta", 0.3531, 0.0605, 0.7135], ["O", 0.0133, 0.0093, 0.6395], ["O", 0.979, 0.4109, 0.7396], ["O", 0.1567, 0.8029, 0.6413], ["O", 0.5444, 0.7929, 0.9349], ["Ta", 0.349, 0.3794, 0.7817], ["Zr", 0.3961, 0.8385, 0.9379], ["O", 0.6758, 0.3228, 0.9582], ["O", 0.1649, 0.9912, 0.816], ["O", 0.2111, 0.6769, 0.7573], ["O", 0.7457, 0.8135, 0.8977], ["O", 0.32, 0.034, 0.7533], ["Zr", 0.972, 0.3064, 0.8909], ["O", 0.5695, 0.7871, 0.7992], ["O", 0.7735, 0.4277, 0.8184], ["O", 0.9205, 0.7574, 0.6893], ["Zr", 0.1325, 0.1458, 0.6672], ["O", 0.3228, 0.5407, 0.7897], ["O", 0.1766, 0.6005, 0.8432], ["O", 0.3842, 0.8819, 0.7947], ["O", 0.5569, 0.4135, 0.8617], ["O", 0.4945, 0.231, 0.7003], ["O", 0.0061, 0.676, 0.7991], ["O", 0.7429, 0.6924, 0.8352], ["O", 0.5735, 0.1188, 0.9037], ["Zr", 0.806, 0.3089, 0.6642], ["O", 0.3096, 0.6396, 0.6404], ["O", 0.0093, 0.1186, 0.8149], ["O", 0.2161, 0.3549, 0.9615], ["O", 0.7083, 0.7762, 0.7058], ["O", 0.7592, 0.1853, 0.7006], ["Ta", 0.145, 0.9181, 0.9353], ["Zr", 0.5754, 0.3571, 0.8229], ["Zr", 0.216, 0.4746, 0.6701], ["O", 0.202, 0.0391, 0.6935], ["Ta", 0.909, 0.9879, 0.8927], ["O", 0.3934, 0.624, 0.6946], ["Zr", 0.9679, 0.7992, 0.8274], ["O", 0.1546, 0.4292, 0.9062], ["O", 0.9271, 0.3648, 0.8552], ["Ta", 0.9683, 0.5146, 0.8303], ["O", 0.4617, 0.958, 0.6386], ["Ta", 0.1474, 0.146, 0.8424], ["O", 0.2991, 0.9598, 0.9125], ["O", 0.8439, 0.492, 0.6855], ["Ta", 0.334, 0.7043, 0.8649], ["O", 0.9804, 0.5298, 0.9627], ["O", 0.4802, 0.5615, 0.9086], ["Ta", 0.3868, 0.7274, 0.7771], ["Ta", 0.9857, 0.6406, 0.6663], ["Ta", 0.0223, 0.563, 0.7633], ["O", 0.1597, 0.0344, 0.9698], ["Ta", 0.6521, 0.6867, 0.9379], ["O", 0.9649, 0.6568, 0.8539], ["Zr", 0.4217, 0.0738, 0.8739], ["O", 0.0198, 0.3706, 0.686], ["O", 0.1844, 0.2325, 0.7671], ["O", 0.4263, 0.4641, 0.7452], ["O", 0.0083, 0.14, 0.7006], ["O", 0.3077, 0.6567, 0.9621], ["Ta", 0.6785, 0.7084, 0.7962], ["O", 0.9778, 0.9394, 0.859], ["Zr", 0.7126, 0.6955, 0.6628], ["O", 0.4876, 0.7525, 0.7445], ["Zr", 0.3474, 0.0421, 0.7957], ["O", 0.6935, 0.682, 0.7548], ["Zr", 0.31, 0.5112, 0.9347], ["O", 0.0147, 0.4536, 0.7953], ["O", 0.3013, 0.3506, 0.682], ["O", 0.3864, 0.8904, 0.8588], ["O", 0.145, 0.6519, 0.6841], ["O", 0.0327, 0.9995, 0.9201], ["Zr", 0.9905, 0.0657, 0.7738], ["O", 0.8817, 0.1304, 0.7537], ["O", 0.5268, 0.0293, 0.9592], ["O", 0.9154, 0.6356, 0.7437], ["O", 0.7581, 0.8374, 0.9638], ["O", 0.2256, 0.8419, 0.9624], ["O", 0.6425, 0.3184, 0.6427], ["O", 0.5463, 0.5187, 0.6399], ["O", 0.2861, 0.3052, 0.8238], ["O", 0.9863, 0.9271, 0.7424], ["O", 0.5035, 0.5549, 0.9623], ["Zr", 0.3275, 0.8135, 0.6628], ["O", 0.6751, 0.8145, 0.64], ["Ta", 0.5211, 0.6212, 0.7197], ["O", 0.8329, 0.1044, 0.9041], ["O", 0.8374, 0.3545, 0.9149], ["Zr", 0.4806, 0.345, 0.6664], ["O", 0.7169, 0.5847, 0.9111], ["O", 0.8729, 0.8557, 0.7942], ["O", 0.8246, 0.1871, 0.6379], ["O", 0.2702, 0.1168, 0.8686], ["O", 0.3277, 0.1955, 0.6411], ["Ta", 0.8613, 0.7591, 0.728], ["Zr", 0.6123, 0.6039, 0.8743], ["O", 0.9701, 0.4945, 0.6391], ["O", 0.386, 0.9234, 0.7002], ["O", 0.1493, 0.3232, 0.6395], ["Ta", 0.697, 0.189, 0.9366], ["O", 0.4388, 0.2596, 0.787], ["O", 0.7714, 0.6154, 0.9629], ["O", 0.586, 0.5269, 0.6937], ["O", 0.5497, 0.5106, 0.8008], ["O", 0.484, 0.1451, 0.8318], ["O", 0.0103, 0.7419, 0.9245], ["Ta", 0.9259, 0.2357, 0.7178], ["O", 0.0509, 0.1843, 0.8728], ["Zr", 0.8588, 0.5409, 0.9345], ["O", 0.4757, 0.6663, 0.857], ["O", 0.8515, 0.6688, 0.6384], ["O", 0.3044, 0.6999, 0.9044], ["O", 0.8158, 0.1612, 0.9606]]}, "definitions": "The barrier for holes is the channel's valence edge less the insulator's, and that for electrons is the insulator's conduction edge less the channel's. By our own rule, the glass's valence edge passes over one filled level for every 20 anions, which in oxides usually puts it 0.2 to 0.7 eV under the highest, and with nitrogen can put it further. Its conduction edge passes over up to as many empty levels that are spread over fewer than ten atoms.", "run_times": ["r²SCAN and HSE06 on the channel's crystal (4 atoms): 11 s on 16 vCPUs (Intel Xeon).", "melt, quench and vibrations of the glass with PET-MAD, 6 runs (104 atoms): 978 to 2,252 s each on 4 vCPUs (AMD EPYC, Intel Xeon).", "r²SCAN relaxation of the glass in the DFT code, 6 runs (104 atoms): 138 to 628 s each on 16 vCPUs (AMD EPYC, Intel Xeon).", "levels of the glass in the DFT code, once with HSE06 and twice with dielectric-dependent PBE0, 6 runs (104 atoms): 210 to 450 s each on 16 vCPUs (AMD EPYC).", "melt and quench of the insulator on the channel with PET-MAD, 10 runs (281 atoms): 1,207 to 1,515 s each on 16 vCPUs (AMD EPYC).", "r²SCAN relaxation of the stack in the DFT code, 10 runs (371 atoms): 382 to 901 s each on 16 vCPUs (AMD EPYC, Intel Xeon)."]}